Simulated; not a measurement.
{"series": "The residual resistivity of amorphous Ta–Al–N with about 40 at.% N", "what_changes": "the share of Al, in place of Ta", "about": "These values are gathered from the members' own records, and the series may have further members that aren't given here. A pair of members is compared in the methods that have both. The methods disagree on it if two put it in opposite orders, each by more than any stated margin, and it's otherwise too close to tell if one is within that margin. Signs are counted likewise. A percentage is null where the mean size is within the margin. Agreement between methods doesn't show that they're right.", "quantities": [{"quantity": "the residual resistivity, in µΩ·cm", "methods_and_checks": ["The Kubo–Greenwood formula on plane-wave DFT in VASP, with our own extrapolation from an added scattering rate η to none, in three glasses of about 140 atoms that a learned potential quenched, with their atoms at rest after relaxations by a learned potential and then PBEsol. The cells' scatter leaves a value unsure by several per cent or more, in all the methods alike, so close members' order is unsure. We haven't tested the size of the glass's cell, or the speed of its quench. This method missed its lab check on glasses. r²SCAN (or PBEsol, for one with moments) was off by a factor of 1.5 on average, where our limit for passing is 1.35, against the measured resistivities of 14 amorphous alloys of transition metals with Si, Al or N. It was too low for 12 of them, and sevenfold too low for the richest in Si. It also put two of Ti with Si in the wrong order, among three pairs that differ only in composition. All were of two elements, only one had N, and none had Cu, Ru, Rh, Ir, B, C, O or two transition metals."], "members": [{"member": "12.1 at.% Al", "r²SCAN": 283.0, "PBEsol": 264.0, "LDA": 262.0}, {"member": "24.3 at.% Al", "note": "Above about 300 µΩ·cm, localisation and the functionals' too small gaps matter, so the true value may be far higher.", "r²SCAN": 378.0, "PBEsol": 346.0, "LDA": 343.0}], "agreement": {"margin": 10.0, "all methods": {"on_each_member's_sign": {"agree": 2, "disagree": 0}, "on_each_pair's_order": {"agree": 1, "disagree": 0}}, "PBEsol against r²SCAN": {"on_each_member's_sign": {"agree": 2, "disagree": 0}, "on_each_pair's_order": {"agree": 1, "disagree": 0}, "mean_difference": -25.5, "mean_absolute_difference_as_percent_of_the_mean_size": 7.7, "mean_absolute_difference_in_changes_between_members_as_percent_of_their_mean_size": 13.7}, "LDA against r²SCAN": {"on_each_member's_sign": {"agree": 2, "disagree": 0}, "on_each_pair's_order": {"agree": 1, "disagree": 0}, "mean_difference": -28.0, "mean_absolute_difference_as_percent_of_the_mean_size": 8.5, "mean_absolute_difference_in_changes_between_members_as_percent_of_their_mean_size": 14.7}}}]}